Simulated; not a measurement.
{"formula": "Li2CuSiO4", "space_group": "I-42m", "property": "band gap", "method": {"name": "HSE06, without phonons or spin–orbit coupling", "program": "dft", "known_error": "In our tests on nine magnetic oxides of copper, HSE06's gap was always wider than the measured one, by 1.4 eV on average."}, "notes": ["Whether the gap is direct is judged in the zone of the magnetic cell, which is twice as large as the crystal's primitive cell and folds its bands.", "Excitations within a partly filled d shell can absorb light far below this gap.", "The remaining notes are on the crystal's structure and ground state.", "r²SCAN can choose the wrong magnetic order, or give one to a crystal that really has none."], "caution": "The crystal's structure or ground state is in some doubt; see the notes after the results.", "values": {"band_gap_eV": 3.58, "gap_type": "indirect", "least_direct_gap_eV": 3.62, "sizes_of_the_largest_moments_within_atomic_spheres_μB": {"Cu": 0.76}}, "structure": {"cell": {"a": 4.367, "c": 8.359}, "sites": [["Li", "4d", 0, 0.5, 0.25], ["Cu", "2a", 0, 0, 0], ["Si", "2b", 0, 0, 0.5], ["O", "8i", 0.2183, 0.2183, 0.3894]], "relaxed_in": "r²SCAN", "starting_structure": "a calculated one from the Materials Project"}, "ground_state": {"method": "r²SCAN", "program": "dft", "energy_above_hull_meV_per_atom": 52, "band_gap_eV": 1.17, "magnetic_order": "antiferromagnetic"}, "notes_on_the_results": {"notes": ["The remaining notes are on the crystal's structure and ground state.", "Another structure of this formula, one from the Materials Project in space group Pnma, lies 5 meV per atom below the crystal."]}, "run_times": {"this_property": ["HSE06 single point with band energies (16 atoms, 60 k-points, bands at 6 k-points, spin-polarised): 42 s on 16 vCPUs (Intel Xeon)."]}}